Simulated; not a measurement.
{"material": "amorphous SiO₂/largely crystalline HfO₂ with an oxide layer of 50% Gd and 50% Yb", "family": "dipole layers between amorphous silica and largely crystalline hafnia", "design": {"dopant": "Gd", "codopant": "Yb", "share": 50}, "added_cations_1e14_per_cm2": {"Gd": 3.63, "Yb": 3.63}, "method": "Learned potentials made this structure. NEP89 quenched the two films, and PET-MAD relaxed them, and then, with every mass set to 25 u, melted the middle of the stack at 5000 K, held it at 3200 K for 4.5 ps, cooled it to 1400 K in 9 ps and then to 100 K, and relaxed it. r²SCAN in VASP at 420 eV (PAW, Γ point, dipole correction) then relaxed it for up to 12 steps, towards 0.12 eV/Å. Atoms tagged 0 stayed where the potentials put them, and those tagged 2 moved as one body. A threshold shift is the vacuum step of a blank, which is the same stack with a layer of HfO₂, less this stack's. The learned potential is poor for open 4f shells, so it melted Y in place of Gd, and only the DFT relaxation tells the two apart. There Gd is trivalent, with its 4f electrons held in the core, so their levels are left out of the gap. The learned potential is poor for open 4f shells, so it melted Lu in place of Yb, and only the DFT relaxation tells the two apart. There Yb is trivalent, with its 4f electrons held in the core, so their levels are left out of the gap. Our DFT code has no PAW file of Eu, Gd or Yb with 4f in the core, so VASP calculated these cells. The undoped ones are our DFT code's.", "check_against_measurements": "This method missed its check: for six elements, differences between mean shifts were 0.32 V off, where 0.25 was allowed and predicting no change gives 0.44. That supports a large change's direction, and not its size. The other quantities are unchecked. Measured with Gd alone, in other stacks: about −0.35 V from a cap of unknown dose, though +0.11 V without the gate's silicon overlayer (Caraveo-Frescas et al., Applied Physics Letters, 2012). No measured shift was compared for Yb.", "limits": "There is no silicon channel, gate metal or fixed charge, and the layer was put at the interface by hand. The potentials have no explicit long-range electrostatics. PET-MAD's energies favour large dipoles more than r²SCAN's do, so it probably exaggerates differences between layers. The slab's free faces can set its gap. The melt's height is fixed by an assumed volume for each oxide, which the added thickness mostly repeats.", "note": "This is one small glass. Its step scatters from glass to glass by 0.6 to 1.2 V, depending on the layer, so only the mean of many is a prediction. A state's shares are of its weight inside VASP's PAW spheres, and another division would give other shares.", "zero_of_the_shifts": "The blank only adds HfO₂ to HfO₂, which should shift nothing, yet its vacuum step lies 0.26 ± 0.05 V from that of the stack with no layer, for an unknown cause. So the zero of these shifts is unsure by about that much, and those from the blank were mostly more negative than the measured ones.", "threshold_shift_of_all_cells_V": {"mean": -0.424, "standard_error": 0.083, "cells": 128, "mean_from_the_stack_with_no_layer": -0.159}, "r2SCAN": {"vacuum_step_hafnia_less_silica_eV": -1.587, "slab_gap_eV": 3.613, "highest_filled_state_shares": {"O": 0.9, "Si": 0.0, "Hf": 0.01, "Gd": 0.05, "Yb": 0.03}, "lowest_empty_state_shares": {"O": 0.15, "Si": 0.0, "Hf": 0.84, "Gd": 0.0, "Yb": 0.0}, "threshold_shift_V": -0.057, "largest_force_left_eV_per_angstrom": 0.308, "dopants": {"Gd": {"effective_coordination_number": 5.46, "oxygen_bond_angstrom": 2.299, "share_of_its_oxygens_on_Si": 0.4, "share_of_its_oxygens_on_Hf": 0.55}, "Yb": {"effective_coordination_number": 4.69, "oxygen_bond_angstrom": 2.166, "share_of_its_oxygens_on_Si": 0.41, "share_of_its_oxygens_on_Hf": 0.53}}, "Si_O_Si_bridges": 42, "oxygens_on_one_Si": 12, "O_O_bonds": 0}, "structure_from_the_learned_potentials": {"cell_angstrom": [10.5, 10.5, 29.0], "elements": "O Si Si O O Si Si O O Si O O Si O O O O O Si O O O O O O O O O Si O O Si O O O Si Si O O O Si O O O Si O O Si O O Si Si Si O Si O O O O Si O O Si Si Si O Si Si O O O O O O Hf O Hf Hf O O O O Hf Hf O Hf O O O O O O Hf Hf O O Hf Hf O O Hf O O Hf Hf O O O O Hf Hf O O Hf O O Hf O O O O O Hf O O Hf O Hf O Hf O O O O Hf O O O Hf O O O O Hf O O O O O O Gd O Yb Yb Gd O O Gd Yb Gd O O Yb O", "tags": "01110100000101101000111101010101000000001111011110100011100101011101100111221122212122111222121122112212222111121121112212121211122222121122112111111111111111111111", "positions_angstrom": [[0.079, 10.281, 7.678], [8.385, 3.313, 11.575], [7.078, 6.263, 12.078], [1.112, 3.57, 9.853], [1.404, 2.57, 7.474], [6.887, 3.035, 9.149], [5.028, 10.358, 7.042], [2.867, 2.865, 5.364], [10.083, 4.404, 7.698], [9.795, 4.608, 6.086], [2.537, 8.238, 8.446], [8.31, 3.124, 9.932], [1.362, 2.436, 5.853], [7.396, 7.319, 10.846], [4.156, 0.546, 10.874], [9.0, 10.304, 5.519], [7.451, 6.85, 13.503], [5.268, 10.115, 8.622], [1.043, 3.939, 8.274], [8.203, 4.44, 5.735], [8.504, 9.196, 9.193], [5.45, 5.888, 11.864], [1.708, 2.277, 12.24], [0.642, 8.973, 10.172], [4.459, 1.349, 6.739], [8.918, 9.32, 11.738], [0.972, 0.906, 5.462], [6.55, 9.891, 10.904], [0.024, 10.211, 6.041], [1.771, 4.843, 12.109], [4.045, 9.175, 6.509], [1.064, 1.191, 13.382], [6.815, 3.069, 7.518], [0.403, 8.743, 5.519], [2.076, 5.134, 7.879], [9.358, 0.05, 8.73], [3.682, 5.298, 8.101], [0.218, 3.483, 5.326], [10.279, 6.094, 5.636], [7.656, 1.917, 5.4], [4.902, 4.713, 10.79], [10.448, 6.667, 12.549], [9.974, 3.481, 11.933], [2.459, 0.664, 14.013], [0.621, 7.326, 6.26], [3.862, 5.363, 9.72], [7.7, 2.129, 12.41], [5.475, 0.317, 10.044], [6.153, 1.73, 9.695], [2.228, 7.192, 6.049], [10.306, 9.951, 11.156], [4.264, 2.882, 6.21], [7.805, 0.562, 6.264], [8.265, 0.832, 7.809], [8.176, 0.666, 18.914], [4.29, 3.67, 11.862], [6.086, 4.29, 9.79], [6.435, 10.212, 6.26], [4.238, 3.925, 7.468], [1.343, 6.453, 11.834], [4.31, 6.599, 7.348], [1.25, 6.564, 10.195], [3.308, 7.849, 7.058], [1.001, 3.55, 11.462], [1.133, 7.796, 9.15], [9.903, 0.682, 10.121], [7.058, 3.302, 5.947], [7.793, 8.866, 10.63], [2.611, 7.211, 12.507], [5.545, 3.432, 5.331], [0.199, 7.421, 7.844], [7.86, 0.236, 15.332], [9.62, 4.025, 19.909], [9.818, 7.937, 15.304], [4.257, 3.911, 22.148], [0.375, 3.914, 23.623], [0.759, 7.593, 16.655], [8.736, 5.947, 19.032], [5.672, 5.666, 21.666], [3.142, 5.661, 21.86], [2.816, 0.41, 23.671], [9.921, 7.345, 20.09], [6.92, 2.16, 23.249], [1.638, 4.542, 16.814], [8.394, 5.661, 21.861], [6.921, 9.159, 23.249], [7.016, 1.578, 19.486], [1.277, 0.582, 19.039], [4.902, 10.009, 13.382], [8.066, 7.409, 23.672], [5.626, 3.914, 23.621], [5.669, 2.164, 21.663], [6.786, 5.147, 16.584], [1.672, 9.158, 23.25], [1.73, 4.094, 19.034], [7.062, 7.235, 19.58], [1.671, 5.66, 23.251], [4.258, 7.411, 22.15], [2.392, 8.827, 16.362], [3.815, 7.115, 14.857], [1.671, 2.16, 23.249], [0.375, 0.414, 23.622], [6.021, 3.091, 17.279], [9.508, 3.911, 22.149], [9.507, 7.412, 22.149], [0.374, 7.415, 23.625], [0.42, 2.165, 21.665], [5.388, 4.64, 15.123], [9.316, 0.291, 20.047], [4.269, 7.297, 16.763], [5.584, 5.658, 19.579], [3.144, 9.16, 21.861], [8.365, 6.415, 17.161], [1.404, 6.141, 19.585], [8.066, 0.41, 23.671], [8.272, 4.171, 15.536], [5.842, 8.918, 19.561], [6.231, 7.268, 16.211], [2.816, 7.408, 23.673], [3.143, 2.162, 21.86], [10.036, 8.857, 17.732], [8.393, 9.161, 21.861], [0.288, 2.586, 19.061], [2.817, 3.91, 23.674], [4.586, 3.89, 19.99], [9.507, 0.412, 22.148], [4.527, 0.295, 19.821], [5.227, 2.203, 19.078], [1.847, 8.13, 19.264], [4.256, 0.412, 22.148], [5.624, 0.415, 23.621], [0.422, 5.665, 21.666], [8.393, 2.162, 21.859], [5.624, 7.414, 23.624], [0.271, 9.315, 19.512], [0.421, 9.164, 21.665], [0.327, 3.053, 17.106], [7.172, 4.734, 18.778], [6.922, 5.66, 23.25], [5.672, 9.164, 21.666], [4.5, 7.383, 20.05], [4.741, 8.935, 17.877], [8.067, 3.91, 23.673], [4.671, 2.844, 15.847], [0.644, 10.411, 12.434], [7.848, 4.827, 11.955], [2.918, 3.826, 15.448], [0.143, 5.984, 18.111], [2.493, 6.3, 17.572], [3.932, 1.643, 17.49], [3.155, 8.962, 13.86], [5.327, 1.924, 14.27], [3.926, 1.571, 12.63], [9.048, 2.18, 15.828], [3.83, 5.352, 13.65], [0.776, 5.771, 15.538], [10.475, 1.766, 14.353], [9.364, 6.023, 14.273], [3.064, 10.295, 18.077], [8.028, 8.674, 16.402], [7.435, 9.778, 18.433], [4.947, 5.637, 17.704], [6.817, 0.504, 13.532], [9.109, 1.512, 17.91]]}, "structure_after_r2SCAN": {"cell_angstrom": [10.5, 10.5, 29.0], "elements": "O Si Si O O Si Si O O Si O O Si O O O O O Si O O O O O O O O O Si O O Si O O O Si Si O O O Si O O O Si O O Si O O Si Si Si O Si O O O O Si O O Si Si Si O Si Si O O O O O O Hf O Hf Hf O O O O Hf Hf O Hf O O O O O O Hf Hf O O Hf Hf O O Hf O O Hf Hf O O O O Hf Hf O O Hf O O Hf O O O O O Hf O O Hf O Hf O Hf O O O O Hf O O O Hf O O O O Hf O O O O O O Gd O Yb Yb Gd O O Gd Yb Gd O O Yb O", "tags": "01110100000101101000111101010101000000001111011110100011100101011101100111221122212122111222121122112212222111121121112212121211122222121122112111111111111111111111", "positions_angstrom": [[0.079, 10.281, 7.678], [8.433, 3.446, 11.503], [7.103, 6.354, 12.054], [1.142, 3.58, 9.835], [1.404, 2.57, 7.474], [6.904, 3.068, 9.135], [5.028, 10.358, 7.042], [2.867, 2.865, 5.364], [10.083, 4.404, 7.698], [9.795, 4.608, 6.086], [2.537, 8.238, 8.446], [8.346, 3.188, 9.874], [1.362, 2.436, 5.853], [7.413, 7.408, 10.83], [4.137, 0.594, 10.835], [9.0, 10.304, 5.519], [7.494, 6.956, 13.473], [5.268, 10.115, 8.622], [1.043, 3.939, 8.274], [8.203, 4.44, 5.735], [8.521, 9.208, 9.195], [5.487, 5.994, 11.788], [1.745, 2.343, 12.128], [0.65, 8.954, 10.175], [4.459, 1.349, 6.739], [8.936, 9.422, 11.748], [0.972, 0.906, 5.462], [6.586, 9.987, 10.896], [0.024, 10.211, 6.041], [1.767, 4.934, 12.081], [4.045, 9.175, 6.509], [1.142, 1.274, 13.28], [6.815, 3.069, 7.518], [0.403, 8.743, 5.519], [2.076, 5.134, 7.879], [9.358, 0.05, 8.73], [3.682, 5.298, 8.101], [0.218, 3.483, 5.326], [10.279, 6.094, 5.636], [7.656, 1.917, 5.4], [4.954, 4.803, 10.74], [10.405, 6.806, 12.307], [10.003, 3.62, 11.893], [2.54, 0.845, 13.949], [0.621, 7.326, 6.26], [3.878, 5.426, 9.705], [7.772, 2.261, 12.338], [5.467, 0.358, 10.022], [6.16, 1.772, 9.699], [2.228, 7.192, 6.049], [10.358, 9.973, 11.146], [4.264, 2.882, 6.21], [7.805, 0.562, 6.264], [8.265, 0.832, 7.809], [8.334, 0.994, 18.535], [4.318, 3.771, 11.796], [6.117, 4.347, 9.739], [6.435, 10.212, 6.26], [4.238, 3.925, 7.468], [1.335, 6.526, 11.712], [4.31, 6.599, 7.348], [1.28, 6.527, 10.086], [3.308, 7.849, 7.058], [1.026, 3.634, 11.429], [1.133, 7.803, 9.122], [9.938, 0.694, 10.108], [7.058, 3.302, 5.947], [7.815, 8.939, 10.637], [2.592, 7.314, 12.348], [5.545, 3.432, 5.331], [0.199, 7.421, 7.844], [7.949, 0.512, 15.097], [9.763, 4.415, 19.497], [10.083, 8.259, 14.94], [4.418, 4.314, 21.697], [0.536, 4.316, 23.172], [0.963, 7.914, 16.31], [8.917, 6.314, 18.577], [5.834, 6.069, 21.214], [3.304, 6.064, 21.409], [2.978, 0.812, 23.22], [10.058, 7.729, 19.656], [7.082, 2.563, 22.798], [1.828, 4.851, 16.549], [8.556, 6.064, 21.41], [7.083, 9.562, 22.798], [7.131, 1.799, 19.158], [1.417, 0.945, 18.62], [4.966, 10.192, 13.241], [8.228, 7.812, 23.221], [5.787, 4.317, 23.17], [5.831, 2.566, 21.212], [6.902, 5.47, 16.206], [1.833, 9.561, 22.799], [1.877, 4.435, 18.704], [7.236, 7.615, 19.084], [1.833, 6.062, 22.8], [4.42, 7.814, 21.699], [2.582, 9.124, 16.048], [3.983, 7.36, 14.627], [1.833, 2.563, 22.798], [0.537, 0.816, 23.171], [6.23, 3.357, 16.994], [9.67, 4.314, 21.698], [9.669, 7.815, 21.698], [0.536, 7.818, 23.174], [0.582, 2.567, 21.214], [5.526, 4.863, 14.813], [9.506, 0.652, 19.637], [4.415, 7.646, 16.498], [5.772, 6.041, 19.15], [3.305, 9.563, 21.41], [8.614, 6.65, 16.652], [1.576, 6.513, 19.213], [8.228, 0.812, 23.22], [8.356, 4.412, 15.21], [6.028, 9.306, 19.134], [6.368, 7.566, 16.005], [2.978, 7.81, 23.222], [3.304, 2.565, 21.408], [10.219, 9.165, 17.349], [8.555, 9.564, 21.41], [0.426, 2.94, 18.692], [2.979, 4.313, 23.223], [4.766, 4.294, 19.592], [9.668, 0.814, 21.696], [4.644, 0.665, 19.454], [5.391, 2.563, 18.766], [2.016, 8.499, 18.91], [4.418, 0.814, 21.697], [5.786, 0.818, 23.17], [0.584, 6.068, 21.215], [8.555, 2.565, 21.408], [5.786, 7.817, 23.173], [0.447, 9.679, 19.099], [0.583, 9.567, 21.214], [0.451, 3.441, 16.764], [7.347, 5.123, 18.356], [7.083, 6.062, 22.799], [5.833, 9.567, 21.215], [4.694, 7.768, 19.601], [4.928, 9.368, 17.481], [8.229, 4.312, 23.222], [4.86, 3.126, 15.592], [0.77, 10.43, 12.384], [7.866, 4.935, 11.861], [3.068, 4.048, 15.208], [0.332, 6.325, 17.73], [2.667, 6.635, 17.308], [4.049, 2.056, 17.228], [3.192, 9.134, 13.604], [5.449, 2.072, 14.093], [3.974, 1.731, 12.541], [9.066, 2.443, 15.511], [3.775, 5.537, 13.501], [1.097, 6.091, 15.202], [10.518, 1.874, 14.172], [9.514, 6.204, 14.166], [3.23, 10.679, 17.702], [8.219, 8.952, 16.041], [7.653, 10.094, 18.04], [5.059, 5.897, 17.319], [6.879, 0.622, 13.305], [9.232, 1.902, 17.567]]}, "run_times": ["melt and quench of 2 cells with the learned potential PET-MAD, 64 runs (164 atoms): 2,868 to 4,470 s each on 4 vCPUs (AMD EPYC, Intel Xeon).", "r²SCAN relaxation in VASP, 128 runs (164 atoms): 917 to 5,126 s each on 16 vCPUs (AMD EPYC, Intel Xeon).", "HSE06 single point in VASP, 4 runs (164 atoms): 1,371 to 2,022 s each on 16 vCPUs (AMD EPYC, Intel Xeon)."]}